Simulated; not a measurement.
{"formula": "Mn2Au4Zn3", "space_group": "C2/m", "property": "orbital make-up of the electronic states", "method": {"name": "r²SCAN, with Löwdin's projections of the states", "program": "our DFT code", "known_error": "In our tests on 61 crystals, our DFT code and VASP agreed within 0.05 eV on a centre and 1 point on a share nine times in ten, but another choice of orbitals often changes a share by 10 to 60% of itself, and typically moves a centre by 0.1 eV, or by 0.3 for an early metal's d and 0.7 for a metal's p."}, "notes": ["Our DFT code projects the states on free atoms' orbitals, made orthogonal by Löwdin's method, and our own script averages over energy, so counts and shares are approximate.", "A shell's centre is the mean energy of the middle 80% of its filled states, over all its element's atoms, and its marks are the means around their 10% and 90% points. Its count includes its share of the bonds, so a formally empty shell has one too.", "In our tests against measurement (in arXiv:1505.05245 and arXiv:2007.11150), r²SCAN put the d states of Zn and Cd 1.6 to 3.2 eV too high.", "Energies are from the Fermi level, and states are counted down to −12 eV, or −17 for Zn 3d. A shell may have gaps between its marks, so its centre is a mean and needn't be a level. Weight in a distant band can pull a mark far out, and the centre too.", "Densities of states are of both spins, and are converged to about 5%, except beside narrow peaks and in dips. Those at the Fermi level are averaged over about 0.1 eV, so beside a steep edge they take in its tail.", "These states are calculated without spin–orbit coupling, which would split Au 5d.", "The remaining notes are on the crystal's structure and ground state.", "r²SCAN can give a metal moments that are too large, or that the real one lacks, and can choose the wrong order."], "caution": "Some of these results are doubtful; see the notes after them.", "values": {"filled_shells": {"Mn 3d": {"electrons_per_atom": 5.5, "centre_eV": -3.51, "lower_mark_eV": -5.6, "upper_mark_eV": -1.8}, "Au 5d": {"electrons_per_atom": 9.7, "centre_eV": -5.21, "lower_mark_eV": -6.9, "upper_mark_eV": -3.5}, "Zn 3d": {"electrons_per_atom": 10.0, "centre_eV": -7.83, "lower_mark_eV": -8.2, "upper_mark_eV": -6.9}}, "states_at_the_fermi_level_per_eV_per_atom": 0.38, "mean_states_per_eV_per_atom_in_ranges_from_the_fermi_level": {"−1.5 to 0 eV": 0.31, "−0.3 to 0 eV": 0.35, "0 to 0.3 eV": 0.38, "0 to 1.5 eV": 0.39}, "shares_at_the_fermi_level_percent": {"Mn 3d": 28, "Au 5d": 10, "Zn 3d": 1, "the rest": 61}, "states_at_the_fermi_level_per_eV_per_atom_of_its_element": {"Mn 3d": 0.48, "Au 5d": 0.088, "Zn 3d": 0.007}}, "structure": {"cell": {"a": 8.537, "b": 4.094, "c": 8.427, "beta": 103.94}, "sites": [["Mn", "4i", 0.3158, 0, 0.7778], ["Au", "4i", 0.0289, 0, 0.3389], ["Au", "4i", 0.3476, 0, 0.1114], ["Zn", "2a", 0, 0, 0], ["Zn", "4i", 0.3441, 0, 0.44]], "relaxed_in": "r²SCAN", "starting_structure": "a calculated one from the Alexandria database"}, "ground_state": {"method": "r²SCAN", "program": "our DFT code", "energy_above_hull_meV_per_atom": 36, "magnetic_order": "antiferromagnetic", "kind_of_order_is_decided_in_this_method": false}, "notes_on_the_results": {"notes": ["Within 1.5 eV of the Fermi level the density of states, per eV and atom and averaged over about 0.1 eV, is highest (0.66) at the upper end of that range. Within 1.5 eV of the Fermi level it is lowest (0.27) at −1.20 eV.", "The rest of the states lies in shells that aren't named, such as most elements' outer s, or in no orbital, as between the atoms. At the Fermi level it is so large that the named shells are a poor description. Most metals' empty p shells aren't projected on, so their neighbours' counts and shares take in part of that weight.", "The remaining notes are on the crystal's structure and ground state.", "The crystal's relaxation began in space group P-1 with 9 atoms in the primitive cell, and ended within 0.03 Å of the higher symmetry of space group C2/m.", "The magnetic order is undecided, since the lowest states are too close to rank with confidence."]}, "run_times": {"this_property": ["Our DFT code, r²SCAN single point with density of states (18 atoms, 240 k-points, 1,080-point k-mesh for the density of states, spin-polarised): 5.5 min on 16 vCPUs (AMD EPYC)."]}}